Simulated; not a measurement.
{"formula": "Pd8Cu3", "space_group": "C2/m", "property": "magnetic ground state among collinear orders", "method": {"name": "r²SCAN", "program": "dft", "known_error": "On metals with no moment on V to Ni or in an f shell in our tests, it told rightly whether a magnet has a net moment or is an antiferromagnet in 4 of 7, gave moments to 7 of 18 that have no magnetic order, and made weak magnets' moments several times too large. Its competing phases and elements may have used any of our builds. Put on one zero, their energies agreed within 0.13 meV per atom in nine of ten, but about one magnetic run in fifty ended in another state."}, "notes": ["The moments are spins alone, and a site's is that within a sphere whose radius is about 0.4 of its atom's shortest bond.", "A label such as Pd1 counts that element's sites, in the structure's order."], "caution": "Some of these results are doubtful; see the notes after them.", "values": {"magnetic_order": "ferromagnetic", "kind_of_order_is_decided_in_this_method": false, "net_moment_μB_per_formula_unit": 1.37, "magnetisation_T": 0.1, "site_moments_μB": {"Pd1": 0.17, "Pd2": 0.18, "Pd3": 0.14, "Pd4": 0.2}, "spin_polarisation_at_fermi_level_percent": -45, "list_of_orders": [{"order": "parallel spins", "energy_meV_per_magnetic_atom": 0}, {"order": "no moments", "energy_meV_per_magnetic_atom": 2.1}]}, "structure": {"cell": {"a": 8.642, "b": 3.796, "c": 9.779, "beta": 104.89}, "sites": [["Pd", "4i", 0.1838, 0, 0.2732], ["Pd", "4i", 0.2727, 0, 0.9093], ["Pd", "4i", 0.3668, 0, 0.5448], ["Pd", "4i", 0.4556, 0, 0.1824], ["Cu", "2a", 0, 0, 0], ["Cu", "4i", 0.0897, 0, 0.6341]], "relaxed_in": "r²SCAN", "starting_structure": "a calculated one from the Alexandria database"}, "ground_state": {"method": "r²SCAN", "program": "dft", "energy_above_hull_meV_per_atom": 12}, "notes_on_the_results": {"notes": ["By their coarse meshes of k-points, the list's energies can be several meV off.", "The polarisation is averaged over about 0.1 eV, and is negative since it favours the minority spin.", "The magnetic order is undecided, since the lowest states are too close to rank with confidence. One of them has no moments, and the values are for another. DFT often gives a metal weak moments that the real one lacks, so this one's may not be real.", "This is the lowest state found from nine collinear starts. The list's distances and energies, per Pd, are from rougher runs with fewer k-points, on the structure relaxed from parallel spins. With the two compared states relaxed and with the full k-points, the best other state lies 1.9 meV per Pd higher."]}}